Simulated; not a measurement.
{"formula": "Ti2Mn2Ir2GeSi", "space_group": "P-4m2", "property": "magnetic ground state among collinear orders", "method": {"name": "r²SCAN", "program": "dft", "known_error": "On insulators without a U in our tests, it told rightly whether a magnet has a net moment or is an antiferromagnet in 124 of 135, missed measured ordered moments by 0.4 μB on average, and gave an order to 9 of 22 that really have none. Its competing phases and elements may have used any of our builds. Put on one zero, their energies agreed within 0.13 meV per atom in nine of ten, but about one magnetic run in fifty ended in another state."}, "notes": ["The values leave out spin–orbit coupling.", "In an intermetallic compound, boride, carbide or silicide of a transition metal, the gap in r²SCAN can be too wide as well as too narrow."], "values": {"magnetic_order": "none", "kind_of_order_is_decided_in_this_method": true, "net_moment_μB_per_formula_unit": 0.0}, "structure": {"cell": {"a": 4.188, "c": 5.93}, "sites": [["Ti", "1a", 0, 0, 0], ["Ti", "1c", 0.5, 0.5, 0.5], ["Mn", "2g", 0, 0.5, 0.2525], ["Ir", "2g", 0, 0.5, 0.7441], ["Ge", "1b", 0.5, 0.5, 0], ["Si", "1d", 0, 0, 0.5]], "relaxed_in": "r²SCAN", "starting_structure": "a calculated one from the Open Quantum Materials Database"}, "ground_state": {"method": "r²SCAN", "program": "dft", "energy_above_hull_meV_per_atom": 131}, "notes_on_the_results": {"notes": ["This is the lowest state found from six collinear starts. With the two compared states relaxed and with the full k-points, the best magnetic state is antiferromagnetic, with moments of up to 3.3 μB, and lies 192 meV per Mn higher."]}}